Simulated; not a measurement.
{"formula": "ScPt6Cu5", "space_group": "P2/m", "property": "relaxed structure and formation energy", "method": {"name": "r²SCAN", "program": "our DFT code", "known_error": "On alloys and other crystals with few anions or none in our tests, it missed measured formation enthalpies by 0.05 eV per atom and volumes by 1.5% on average. Its competing phases and elements may have used any of our builds. Put on one zero, their energies agreed within 0.13 meV per atom in nine of ten, but about one magnetic run in fifty ended in another state."}, "notes": ["A learned potential took the relaxation's first steps, and DFT finished it. No distortion of lower symmetry was looked for, except any that an order of spins or orbitals brings, so the crystal may be unstable against one.", "The values with spin–orbit coupling rest on a further run, with no atom moved. All the others leave it out. In our tests on six compounds, our DFT code and VASP differed by 0.01 eV per atom on average in the coupling's effect on the formation energy.", "The hull is built from a list of measured and predicted phases of these elements, in the same method. Most of those were relaxed by a learned potential and then loosely by DFT, which in a few left the potential's cell as it was.", "In our tests the cohesive energies of 22 transition metals missed by 0.4 eV per atom on average, and a compound carries its elements' errors in proportion.", "The states at the Fermi level are averaged over about 0.1 eV.", "A label such as Pt1 counts that element's sites, in the structure's order.", "The formation energy is relative to hcp Sc (ferromagnetic in r²SCAN, unlike the real metal; the moments lower that metal by about 40 meV per Sc atom), fcc Pt and fcc Cu.", "Our list of phases has no other structure of this formula, so none was compared."], "structure": {"cell": {"a": 4.578, "b": 5.579, "c": 6.616, "beta": 94.44}, "sites": [["Sc", "1a", 0, 0, 0], ["Pt", "2j", 0.5, 0.2555, 0], ["Pt", "4o", 0.1712, 0.253, 0.3388], ["Cu", "1b", 0, 0.5, 0], ["Cu", "2m", 0.3385, 0, 0.6642], ["Cu", "2n", 0.328, 0.5, 0.6742]], "relaxed_in": "r²SCAN", "before_relaxation": {"source": "a calculated one from the Alexandria database", "space_group": "P2/m", "cell": {"a": 4.606, "b": 5.654, "c": 6.687, "beta": 94.97}, "sites": [["Sc", "1a", 0, 0, 0], ["Pt", "2j", 0.5, 0.2557, 0], ["Pt", "4o", 0.1721, 0.253, 0.3385], ["Cu", "1b", 0, 0.5, 0], ["Cu", "2m", 0.3367, 0, 0.6649], ["Cu", "2n", 0.3267, 0.5, 0.6737]]}}, "values": {"formation_energy_eV_per_atom": -0.429, "energy_above_hull_meV_per_atom": 58, "cohesive_energy_eV_per_atom": 5.23, "band_gap_eV": 0.0, "states_at_fermi_level_per_eV_per_atom": 0.38, "unenhanced_sommerfeld_coefficient_mJ_per_K2_per_mol_of_atoms": 0.89, "density_g_per_cm3": 15.11, "volume_Å3_per_atom": 14.04, "magnetic_order": "none", "formation_energy_with_spin_orbit_eV_per_atom": -0.406, "band_gap_with_spin_orbit_eV": 0.0, "states_at_fermi_level_with_spin_orbit_per_eV_per_atom": 0.41, "dimensions_of_bonding": 3, "is_polar": false, "nearest_neighbours_Å": {"Pt–Cu": 2.62, "Sc–Pt": 2.7}, "neighbours": {"Sc": "8 Pt (4 at 2.70 and 4 at 2.71 Å) and 4 Cu (2 at 2.79 and 2 at 2.81 Å) [cuboctahedron]", "Pt1": "6 Cu (2 at 2.62, 2 at 2.66 and 2 at 2.69 Å), 2 Sc at 2.70 Å and 4 Pt (1 at 2.73, 2 at 2.79 and 1 at 2.85 Å) [cuboctahedron]", "Pt2": "7 Cu at 2.64 to 2.73 Å, 1 Sc at 2.71 Å and 4 Pt at 2.74 to 2.82 Å [cuboctahedron]", "Cu1": "8 Pt (4 at 2.66 and 4 at 2.69 Å), 2 Cu at 2.72 Å and 2 Sc at 2.79 Å [cuboctahedron]", "Cu2": "8 Pt at 2.64 to 2.73 Å, 3 Cu (1 at 2.72 and 2 at 2.79 Å) and 1 Sc at 2.81 Å [cuboctahedron]", "Cu3": "8 Pt (2 at 2.62, 4 at 2.66 and 2 at 2.68 Å) and 4 Cu (1 at 2.72, 2 at 2.79 and 1 at 2.89 Å) [cuboctahedron]"}, "lowest_mixture_of_other_formulas": [{"formula": "PtCu3", "space_group": "Pm-3m", "share_of_atoms": 0.333, "formation_energy_eV_per_atom": -0.158, "structure_is_from": "the Materials Project"}, {"formula": "PtCu", "space_group": "R-3m", "share_of_atoms": 0.333, "formation_energy_eV_per_atom": -0.184, "structure_is_from": "the Materials Project"}, {"formula": "ScPt3", "space_group": "Pm-3m", "share_of_atoms": 0.333, "formation_energy_eV_per_atom": -1.119, "structure_is_from": "the Materials Project"}], "energy_above_that_mixture_meV_per_atom": 58}, "notes_on_the_results": {"notes": ["No lower state came from starting with parallel spins."]}, "run_times": {"relaxation_and_ground_state": ["The learned potential PET-MAD, first guess at the structure, which DFT may not use (12 atoms): 15 s on 4 vCPUs (AMD EPYC).", "Our DFT code, r²SCAN single point, 2 runs (12 atoms): 28 s (60 k-points, spin-polarised) and 28 s (192 k-points, light settings) on 4 vCPUs (Intel Xeon).", "Our DFT code, r²SCAN single point, 3 runs (12 atoms): from 5 s (192 k-points, spin-polarised, light settings) to 26 s (540 k-points) on 16 vCPUs, summing to 44 s.", "Our DFT code, r²SCAN relaxation (12 atoms, 224 k-points, 6 steps): 23 s on 16 vCPUs (Intel Xeon).", "Our DFT code, r²SCAN single point with band energies (12 atoms, 280 k-points, bands at 344 k-points): 10 s on 16 vCPUs (AMD EPYC).", "Our DFT code, r²SCAN single point with density of states (12 atoms, 126 k-points, 1,008-point k-mesh for the density of states): 15 s on 16 vCPUs (Intel Xeon).", "Our DFT code, r²SCAN+SOC single point with density of states (12 atoms, 126 k-points, 1,008-point k-mesh for the density of states): 1.7 min on 16 vCPUs (Intel Xeon).", "Together these used 56 vCPU-minutes."]}}